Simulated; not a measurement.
{"formula": "Sr2HgF6", "space_group": "Immm", "property": "Bader charges", "method": {"name": "r²SCAN, with Bader's analysis of the density", "program": "our DFT code", "known_error": "In our tests on over 100 crystals, our DFT code's and VASP's mean charges of an element differed by 0.01 e in the median, and by about 0.3 e at most, in perchlorates, where our DFT code's match a calculation with all the electrons."}, "notes": ["A Bader charge is not an oxidation state: in a salt it's usually smaller, and in an alloy it also counts how the atoms share the space.", "Our own script averages the atoms' charges, and gives any maximum of the density on a bond between two like atoms of a non-metal or metalloid to those atoms.", "The values leave out spin–orbit coupling.", "The remaining notes are on the crystal's structure and ground state.", "The gap of a halide in r²SCAN is typically 25 to 35% too narrow, by our tests.", "With spin–orbit coupling a gap in r²SCAN is usually too narrow, so it needn't be nearer the real one than the gap without."], "values": {"mean_charges_e": {"Sr": 1.72, "Hg": 1.37, "F": -0.8}, "mean_basin_volumes_Å3": {"Sr": 16.2, "Hg": 17.8, "F": 14.7}}, "structure": {"cell": {"a": 4.045, "b": 5.708, "c": 12.101}, "sites": [["Sr", "4i", 0, 0, 0.3347], ["Hg", "2a", 0, 0, 0], ["F", "4h", 0, 0.2587, 0.5], ["F", "8l", 0, 0.2456, 0.1634]], "relaxed_in": "r²SCAN", "starting_structure": "a calculated one from the Alexandria database"}, "ground_state": {"method": "r²SCAN", "program": "our DFT code", "energy_above_hull_meV_per_atom": 7, "magnetic_order": "none"}, "run_times": {"this_property": ["Our DFT code, r²SCAN single point with Bader charges (9 atoms, 243 k-points): 20 s on 4 vCPUs (Intel Xeon)."]}}